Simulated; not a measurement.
{"formula": "Rh8Al", "space_group": "I4/mmm", "property": "relaxed structure and formation energy", "method": {"name": "r²SCAN", "program": "dft", "known_error": "On alloys and other crystals with few anions or none in our tests, it missed measured formation enthalpies by 0.05 eV per atom and volumes by 1.5% on average. Its competing phases and elements may have used any of our builds. Put on one zero, their energies agreed within 0.13 meV per atom in nine of ten, but about one magnetic run in fifty ended in another state."}, "notes": ["A learned potential took the relaxation's first steps, and DFT finished it. No distortion of lower symmetry was looked for, except any that an order of spins or orbitals brings, so the crystal may be unstable against one.", "The hull is built from a list of measured and predicted phases of these elements, in the same method. Most of those were relaxed by a learned potential and then loosely by DFT, which in a few left the potential's cell as it was.", "In our tests the cohesive energies of 22 transition metals missed by 0.4 eV per atom on average, and a compound carries its elements' errors in proportion.", "The states at the Fermi level are averaged over about 0.1 eV.", "A label such as Rh1 counts that element's sites, in the structure's order.", "The formation energy is relative to fcc Rh and fcc Al.", "Our list of phases has no other structure of this formula, so none was compared."], "caution": "Some of these results are doubtful; see the notes after them.", "structure": {"cell": {"a": 8.06, "c": 3.807}, "sites": [["Rh", "8h", 0.3332, 0.3332, 0], ["Rh", "8i", 0.332, 0, 0], ["Al", "2a", 0, 0, 0]], "relaxed_in": "r²SCAN", "before_relaxation": {"source": "a calculated one from the Open Quantum Materials Database", "space_group": "I4/mmm", "cell": {"a": 8.137, "c": 3.841}, "sites": [["Rh", "8h", 0.3331, 0.3331, 0], ["Rh", "8i", 0.3324, 0, 0], ["Al", "2a", 0, 0, 0]]}}, "values": {"formation_energy_eV_per_atom": -0.188, "energy_above_hull_meV_per_atom": 72, "cohesive_energy_eV_per_atom": 5.42, "band_gap_eV": 0.0, "states_at_fermi_level_per_eV_per_atom": 1.18, "unenhanced_sommerfeld_coefficient_mJ_per_K2_per_mol_of_atoms": 2.78, "density_g_per_cm3": 11.42, "volume_Å3_per_atom": 13.74, "magnetic_order": "ferromagnetic", "kind_of_order_is_decided_in_this_method": false, "net_moment_μB_per_formula_unit": 1.9, "dimensions_of_bonding": 3, "is_polar": false, "nearest_neighbours_Å": {"Rh–Al": 2.68, "Rh–Rh": 2.68}, "neighbours": {"Rh1": "10 Rh (4 at 2.68 and 6 at 2.69 Å) and 2 Al at 2.69 Å [cuboctahedron]", "Rh2": "1 Al at 2.68 Å and 11 Rh at 2.68 to 2.71 Å [cuboctahedron]", "Al": "12 Rh (4 at 2.68 and 8 at 2.69 Å) [cuboctahedron]"}, "shortest_distances_of_other_pairs_Å": {"Al–Al": 3.81}, "lowest_mixture_of_other_formulas": [{"formula": "Rh", "share_of_atoms": 0.778}, {"formula": "RhAl", "space_group": "Pm-3m", "share_of_atoms": 0.222, "formation_energy_eV_per_atom": -1.167, "structure_is_from": "the Materials Project"}], "energy_above_that_mixture_meV_per_atom": 72}, "notes_on_the_results": {"notes": ["The magnetic order is undecided, since the lowest states are too close to rank with confidence. DFT often gives a metal weak moments that the real one lacks, so this one's may not be real."]}, "run_times": {"relaxation_and_ground_state": ["The learned potential PET-MAD, first guess at the structure, which DFT may not use (9 atoms): 15 s on 4 vCPUs (AMD EPYC).", "r²SCAN single point, 27 runs: from 5 s (9 atoms, 81 k-points, spin-polarised) to 69 s (9 atoms, 320 k-points, spin-polarised, light settings) on 4 vCPUs, summing to 8.9 min.", "r²SCAN single point, 7 runs (9 atoms, 320 k-points, spin-polarised, light settings): 7 to 24 s each on 16 vCPUs (AMD EPYC), summing to 1.9 min.", "r²SCAN relaxation (9 atoms, 320 k-points, spin-polarised, 5 steps): 17 s on 4 vCPUs (AMD EPYC 9R45).", "r²SCAN relaxation (9 atoms, 320 k-points, spin-polarised, 5 steps): 12 s on 16 vCPUs (AMD EPYC).", "r²SCAN single point with band energies (9 atoms, 648 k-points, bands at 159 k-points, spin-polarised): 29 s on 4 vCPUs (Intel Xeon 6975P-C).", "Together these used 74 vCPU-minutes."]}}